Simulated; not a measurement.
{"formula": "PdTe2", "space_group": "P-3m1", "property": "relaxed structure and ground state", "method": {"name": "B3LYP", "program": "dft", "in_general": "The crystal is relaxed with density functional theory in a plane-wave PAW code, using B3LYP, a hybrid functional that was fitted to molecules, with a fifth of exact exchange, with spin. DFT starts from a learned potential's guess (PET-MAD or PET-OMat) where that lies near the starting structure, and from the starting structure too where the guess goes far. A few collinear magnetic orders are tried wherever a moment survives, and the relaxation keeps the starting symmetry unless such an order lowers it. All this is at 0 K, for perfectly ordered crystals, without zero-point energy, spin–orbit coupling, a Hubbard U or long-range dispersion forces. Here r²SCAN relaxes each crystal first and searches its magnetic orders. B3LYP then relaxes it again on a coarser k-mesh, and its energy is corrected to the usual mesh by the change that r²SCAN shows between the two. In HSE06, where we tested it, that leaves an error of about 2 meV per atom in an insulator, and up to 20 in a metal. Where both functionals give a crystal no moments and a gap of over 0.15 eV, and r²SCAN shows that the coarser mesh displaces its structure, that is corrected in the same way."}, "notes": ["B3LYP began from r²SCAN's result, and ran on a coarser k-mesh. Its energy is corrected to the usual mesh by the change that r²SCAN shows between the two, which in a metal leaves it uncertain by 5 to 20 meV per atom."], "values": {"volume_Å3_per_atom": 27.93, "density_g_per_cm3": 7.17, "formation_energy_eV_per_atom": -0.262, "band_gap_eV": 0.0, "magnetic_order": "none"}, "structure": {"cell": {"a": 4.103, "c": 5.747}, "sites": [["Pd", "1a", 0, 0, 0], ["Te", "2d", "1/3", "2/3", 0.2391]], "relaxed_in": "B3LYP", "starting_structure": "a measured one from the Crystallography Open Database", "before_relaxation": {"space_group": "P-3m1", "cell": {"a": 4.024, "c": 5.113}, "sites": [["Pd", "1a", 0, 0, 0], ["Te", "2d", "1/3", "2/3", 0.2663]]}}, "measured": ["Measured at 113 K: a = 4.024 Å and c = 5.113 Å (Pell et al., Acta Crystallographica C, 1996; COD 2004955). The relaxed volume is 16.9% larger. In the measured cell, the relaxed fractional coordinates put every atom within 0.14 Å of its measured place. One Te atom's 3 nearest Te in the measured crystal lie at a mean of 3.33 Å, and in the relaxed one the same atoms lie at a mean of 3.82 Å. Either the calculation or the measurement may be at fault, since published coordinates are often much less sure than the cell."], "notes_on_the_results": {"notes": ["Relaxed PdTe₂: space group P-3m1, 3 atoms in the primitive cell, 27.93 Å³ per atom, 7.17 g/cm³", "Neighbours: Pd has 6 Te at 2.74 Å [PdTe₆ octahedron, angles 83 to 97°]. Te has 3 Pd at 2.74 Å.", "The strongest bonds, judged by their lengths, form layers, and the shortest contact between those is Te–Te at 3.82 Å.", "Formation energy: −0.262 eV per atom, from fcc Pd (space group Fm-3m, ferromagnetic in the lowest state that our search found in B3LYP, unlike the real metal) and trigonal Te (space group P3_121).", "Magnetism: no moments. No lower state with moments came from a search in r²SCAN, or from a start with high spins in B3LYP. B3LYP wasn't started with opposed spins, with which it often opens a gap in a salt whose d levels are partly filled. So such a state may lie lower.", "r²SCAN had relaxed the crystal to 25.05 Å³ per atom.", "Band gap (B3LYP): none, so it is a metal."]}, "run_times": {"this_calculation": ["r²SCAN single point, 12 runs: from 4 s (3 atoms, 486 k-points, light settings) to 19 s (3 atoms, 3,072 k-points) on 4 vCPUs, summing to 1.9 min.", "r²SCAN relaxation (3 atoms, 486 k-points, 6 steps): 14 s on 4 vCPUs (Intel Xeon).", "r²SCAN relaxation (3 atoms, 3,328 k-points, 4 steps): 27 s on 16 vCPUs (Intel Xeon).", "r²SCAN+U single point, 11 runs: from 4 s (3 atoms, 525 k-points, spin-polarised, light settings) to 30 s (6 atoms, 288 k-points, spin-polarised, light settings) on 4 vCPUs, summing to 2.7 min.", "B3LYP single point, 4 runs (3 atoms, 288 k-points): from 34 s to 84 s (spin-polarised) on 16 vCPUs, summing to 4.1 min.", "PBEsol+U single point (3 atoms, 36 k-points, spin-polarised): 4 s on 4 vCPUs (Intel Xeon).", "B3LYP relaxation, 2 runs (3 atoms, 288 k-points): 68 s (2 steps) and 2.9 min (10 steps) on 16 vCPUs (AMD EPYC).", "Together these used 2.6 vCPU-hours."]}}